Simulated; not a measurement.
{"formula": "Cu2Ag3Zn7", "space_group": "P2/m", "property": "relaxed structure and formation energy", "method": {"name": "r²SCAN", "program": "dft", "known_error": "On alloys and other crystals with few anions or none in our tests, it missed measured formation enthalpies by 0.05 eV per atom and volumes by 1.5% on average. Its competing phases and elements may have used any of our builds. Put on one zero, their energies agreed within 0.13 meV per atom in nine of ten, but about one magnetic run in fifty ended in another state."}, "notes": ["A learned potential took the relaxation's first steps, and DFT finished it. No distortion of lower symmetry was looked for, except any that an order of spins or orbitals brings, so the crystal may be unstable against one.", "The hull is built from a list of measured and predicted phases of these elements, in the same method. Most of those were relaxed by a learned potential and then loosely by DFT, which in a few left the potential's cell as it was.", "In our tests the cohesive energies of 22 transition metals missed by 0.4 eV per atom on average, and a compound carries its elements' errors in proportion.", "The states at the Fermi level are averaged over about 0.1 eV.", "A label such as Ag1 counts that element's sites, in the structure's order.", "The formation energy is relative to fcc Cu, fcc Ag and hcp Zn.", "Our list of phases has no other structure of this formula, so none was compared."], "structure": {"cell": {"a": 4.361, "b": 2.752, "c": 14.814, "beta": 92.27}, "sites": [["Cu", "2m", 0.2161, 0, 0.2922], ["Ag", "1a", 0, 0, 0], ["Ag", "2n", 0.2696, 0.5, 0.6247], ["Zn", "1e", 0.5, 0.5, 0], ["Zn", "2m", 0.2433, 0, 0.455], ["Zn", "2m", 0.2996, 0, 0.7956], ["Zn", "2n", 0.1897, 0.5, 0.1515]], "relaxed_in": "r²SCAN", "before_relaxation": {"source": "a calculated one from the Alexandria database", "space_group": "P2/m", "cell": {"a": 4.459, "b": 2.799, "c": 14.938, "beta": 92.47}, "sites": [["Cu", "2m", 0.2145, 0, 0.2918], ["Ag", "1a", 0, 0, 0], ["Ag", "2n", 0.2713, 0.5, 0.6261], ["Zn", "1e", 0.5, 0.5, 0], ["Zn", "2m", 0.2431, 0, 0.4556], ["Zn", "2m", 0.3014, 0, 0.798], ["Zn", "2n", 0.1894, 0.5, 0.1511]]}}, "values": {"formation_energy_eV_per_atom": 0.013, "energy_above_hull_meV_per_atom": 96, "cohesive_energy_eV_per_atom": 2.21, "band_gap_eV": 0.0, "states_at_fermi_level_per_eV_per_atom": 0.21, "unenhanced_sommerfeld_coefficient_mJ_per_K2_per_mol_of_atoms": 0.5, "density_g_per_cm3": 8.49, "volume_Å3_per_atom": 14.81, "magnetic_order": "none", "dimensions_of_bonding": 3, "is_polar": false, "nearest_neighbours_Å": {"Cu–Zn": 2.41, "Ag–Zn": 2.58, "Ag–Ag": 2.75}, "neighbours": {"Cu": "5 Zn at 2.41 to 2.55 Å, 2 Cu at 2.75 Å and 4 Ag (2 at 2.85 and 2 at 2.87 Å)", "Ag1": "10 Zn (4 at 2.58, 4 at 2.73 and 2 at 3.34 Å) and 2 Ag at 2.75 Å [distorted cuboctahedron]", "Ag2": "2 Ag at 2.75 Å, 8 Zn at 2.83 to 2.88 Å and 4 Cu (2 at 2.85 and 2 at 2.87 Å)", "Zn1": "4 Ag at 2.58 Å and 4 Zn (2 at 2.67 and 2 at 2.75 Å)", "Zn2": "1 Cu at 2.41 Å, 4 Zn (1 at 2.55, 1 at 2.56 and 2 at 2.75 Å) and 6 Ag (2 at 2.83, 2 at 2.84 and 2 at 2.86 Å)", "Zn3": "2 Cu at 2.52 and 2.55 Å, 6 Zn (2 at 2.68, 2 at 2.71 and 2 at 2.75 Å) and 3 Ag (2 at 2.88 and 1 at 3.34 Å)", "Zn4": "2 Cu at 2.50 Å, 7 Zn at 2.67 to 2.75 Å and 2 Ag at 2.73 Å"}, "lowest_mixture_of_other_formulas": [{"formula": "Ag6Zn7", "space_group": "R-3m", "share_of_atoms": 0.542, "formation_energy_eV_per_atom": -0.052, "structure_is_from": "Alexandria"}, {"formula": "Cu5Zn8", "space_group": "I-43m", "share_of_atoms": 0.292, "formation_energy_eV_per_atom": -0.126, "structure_is_from": "the Materials Project"}, {"formula": "Cu17Zn35", "space_group": "P1", "share_of_atoms": 0.167, "formation_energy_eV_per_atom": -0.115, "structure_is_from": "the Materials Project"}], "energy_above_that_mixture_meV_per_atom": 96}, "notes_on_the_results": {"notes": ["No lower state came from starting with parallel spins."]}, "run_times": {"relaxation_and_ground_state": ["The learned potential PET-MAD, first guess at the structure, which DFT may not use (12 atoms): 13 s on 4 vCPUs (AMD EPYC).", "r²SCAN single point, 2 runs (12 atoms): 19 s (196 k-points, light settings) and 21 s (48 k-points, spin-polarised) on 4 vCPUs (Intel Xeon).", "r²SCAN single point, 3 runs (12 atoms): from 13 s (196 k-points, spin-polarised, light settings) to 29 s (504 k-points) on 16 vCPUs (Intel Xeon), summing to 56 s.", "r²SCAN relaxation, 2 runs (12 atoms): 22 s (224 k-points, 5 steps) and 35 s (504 k-points, 4 steps) on 16 vCPUs (Intel Xeon).", "r²SCAN single point with band energies (12 atoms, 252 k-points, bands at 342 k-points): 18 s on 16 vCPUs (Intel Xeon).", "Together these used 38 vCPU-minutes."]}}